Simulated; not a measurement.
{"formula": "RbTlGeSe2S", "space_group": "C2/m", "property": "electric field gradients and quadrupole couplings", "method": {"name": "r²SCAN+rVV10", "program": "dft", "known_error": "In our tests on 74 crystals, 83 quadrupole couplings of various elements lay typically 10% from the measured ones, and within 25% four times in five, though small ones can be far off."}, "notes": ["The gradients are for atoms at rest. Vzz is the tensor's principal value of largest size. A coupling is the size of eQVzz/h, for the isotope's tabulated quadrupole moment Q (Stone, IAEA, INDC(NDS)-0833, 2021). A site's number counts its element's sites in the structure's order.", "Spin–orbit coupling is left out, which can move the gradients at and beside Tl. In our tests it moved some heavy elements' by next to nothing, and Bi's in Bi₂Se₃ by over half.", "We haven't compared a gradient at Tl with measurement, so the known error doesn't cover it.", "The remaining notes are on the crystal's structure and ground state.", "The gap in r²SCAN+rVV10 is typically 20 to 30% too narrow, by our tests."], "caution": "Some of these results are doubtful; see the notes after them.", "structure": {"cell": {"a": 13.204, "b": 6.858, "c": 9.783, "beta": 124.95}, "sites": [["Rb", "4i", 0.2176, 0, 0.8372], ["Tl", "4i", 0.397, 0, 0.6133], ["Ge", "4i", 0.1129, 0, 0.1852], ["Se", "4i", 0.1021, 0, 0.4118], ["Se", "4i", 0.3119, 0, 0.2507], ["S", "4g", 0, 0.2445, 0]], "relaxed_in": "r²SCAN+rVV10", "starting_structure": "a calculated one from the Open Quantum Materials Database"}, "values": {"sites": {"Rb": {"Vzz_1e21_V_per_m2": 3.21, "asymmetry": 0.01, "Vzz_axis": "at 61° to its shortest bond (to Se)", "isotope": "87Rb", "quadrupole_coupling_size_MHz": 10.4, "highest_NQR_line_MHz": 5.18}, "Tl": {"Vzz_1e21_V_per_m2": -9.75, "asymmetry": 0.19}, "Ge": {"Vzz_1e21_V_per_m2": 6.12, "asymmetry": 0.87, "isotope": "73Ge", "quadrupole_coupling_size_MHz": 29.0, "highest_NQR_line_MHz": 4.53}, "Se1": {"Vzz_1e21_V_per_m2": 34.2, "asymmetry": 0.09}, "Se2": {"Vzz_1e21_V_per_m2": 36.2, "asymmetry": 0.27}, "S": {"Vzz_1e21_V_per_m2": -14.4, "asymmetry": 0.6, "isotope": "33S", "quadrupole_coupling_size_MHz": 24.1, "highest_NQR_line_MHz": 12.7}}}, "ground_state": {"method": "r²SCAN+rVV10", "program": "dft", "energy_above_hull_meV_per_atom": 0, "magnetic_order": "none"}, "notes_on_the_results": {"notes": ["Where the asymmetry is near 1, Vzz's sign and axis say little.", "The remaining notes are on the crystal's structure and ground state.", "The crystal's relaxation began in space group P-1 with 12 atoms in the primitive cell, and ended within 0.03 Å of the higher symmetry of space group C2/m."]}, "run_times": {"this_property": ["r²SCAN+rVV10 single point with electric field gradients (12 atoms, 120 k-points): 18 s on 16 vCPUs (Intel Xeon)."]}}